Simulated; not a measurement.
{"formula": "Mg4CdS5", "space_group": "I-4m2", "property": "point defect", "of": {"defect": "Cr on Mg's site", "site": ["Mg", "4e", 0, 0, 0.3974]}, "method": {"name": "r²SCAN supercell at one k-point, searched from several starting structures in PBEsol, corrected for its size, and set against HSE06's band edges", "program": "VASP 6.6.1, with our DFT code for the band edges and the permittivity, and pydefect 0.10.1 for the correction", "known_error": "Twenty-nine levels of Ti to Cu, nearly all in tetrahedral semiconductors, were 0.2 eV from measured ones on average, but both in gaps of over 3.5 eV were 0.8 too high; formation energies were 0.5 eV off for Schottky and Frenkel pairs, nearly all in halides, and a like calculation of neutral oxygen vacancies was 0.8 eV off."}, "notes": ["Charges from +4 to −2 were calculated, in a supercell of 90 atoms whose images lie 12.1 Å apart. There, at one mean-value k-point, away from Γ, VASP relaxed 41 defect structures with PBEsol, and then, with r²SCAN, the best at each charge that the defect held. A relaxation stops, often at its first step in the second functional, once it is predicted to gain under 4 meV more in the first or 8 meV in the second, and that gain is counted. One that runs out of steps may have up to 50 meV left. The size correction (after Kumagai and Oba) uses a static permittivity of 6.7 to 6.8 by axis.", "The remaining notes are on the crystal's structure and ground state.", "The gap in r²SCAN is typically 20 to 30% too narrow, by our tests."], "caution": "Some of these results are doubtful; see the notes after them.", "structure": {"cell": {"a": 4.037, "c": 28.479}, "sites": [["Mg", "4e", 0, 0, 0.2009], ["Mg", "4e", 0, 0, 0.3974], ["Cd", "2a", 0, 0, 0], ["S", "2c", 0, 0.5, 0.25], ["S", "4f", 0, 0.5, 0.054], ["S", "4f", 0, 0.5, 0.6518]], "relaxed_in": "r²SCAN", "starting_structure": "a calculated one, made by putting other elements into a structure from the Materials Project or the Crystallography Open Database and relaxing it with the learned potential PET-OMat"}, "values": {"host_band_gap_eV": 3.74, "stable_charges": [2, 1, 0, -1], "transition_levels": [{"charges": "+2/+1", "above_valence_band_eV": 0.6, "below_conduction_band_eV": 3.14}, {"charges": "+1/0", "above_valence_band_eV": 1.59, "below_conduction_band_eV": 2.14}, {"charges": "0/-1", "above_valence_band_eV": 3.08, "below_conduction_band_eV": 0.66}], "formation_energy_with_fermi_level_at_valence_band_top_eV": {"+2": -1.25, "+1": -0.64, "0": 0.95, "-1": 4.03}, "formation_energy_with_fermi_level_in_mid_gap_eV": 0.95, "growth_for_these_energies": {"favours_the_defect": "most", "chemical_potentials_from_elements_at_0_K_eV": {"Cr": -0.31, "Mg": -1.74}, "in_equilibrium_with": ["the phases into which the crystal would decompose, in its place", "elemental Cd", "solid CdS from the Materials Project", "solid MgS from the Materials Project", "solid CdCr₂S₄ from the Materials Project"]}, "unpaired_electrons": {"+2": 2, "+1": 3, "0": 4, "-1": 5}, "capture_of_a_carrier": {"charge_before": 1, "captures": "electron", "zero_phonon_line_eV": 2.14, "relaxation_energy_eV": 0.54, "mean_phonon_energy_meV": 38, "huang_rhys_factor": 13.9, "classical_barrier_to_nonradiative_capture_eV": 1.21, "emission_peak_if_radiative_eV": 1.61, "emission_width_at_300_K_eV": 0.43}}, "ground_state": {"method": "r²SCAN", "program": "our DFT code", "energy_above_hull_meV_per_atom": 27, "magnetic_order": "none"}, "notes_on_the_results": {"notes": ["Aligned by the mean electrostatic potential, HSE06's valence-band top lies 0.43 eV below r²SCAN's, and its conduction-band bottom 0.06 eV above r²SCAN's, whose gap is 3.25 eV with the supercell's settings. Unless it is said below, a deep level stays put while those edges move, so its depth changes by that edge's shift.", "At a charge of +2, with two unpaired electrons and 88% of the atoms' spin on one Cr, it has 4 S at 2.22 to 2.25 Å, where Mg had 4 S at 2.45 Å. At a charge of +1, with three unpaired electrons and 93% of the atoms' spin on one Cr, it has 4 S at 2.32 to 2.35 Å, where Mg had 4 S at 2.45 Å. At a charge of 0, with four unpaired electrons and 96% of the atoms' spin on one Cr, it has 4 S at 2.43 Å, where Mg had 4 S at 2.45 Å. At a charge of −1, with five unpaired electrons and 96% of the atoms' spin on one Cr, it has 4 S at 2.46 to 2.50 Å, where Mg had 4 S at 2.45 Å.", "These energies put the crystal 27 meV per atom above its competing phases of other formulas, which is within the functional's error, so it is taken as level with them, which narrows the chemical potentials' range or fixes them.", "At a charge of +1 the defect can capture an electron from the conduction-band bottom, which frees 2.14 eV. The atoms then move, by 5.3 amu^½ Å in mass-weighted distance, and give 0.54 eV to phonons, so the emission peaks at 1.61 eV. Of that relaxation, 0.15 eV is the correction for the cell's size, mostly for the ions' polarisation beyond it. The motion and its forces are only those within the cell. By the forces that set off that motion, the phonons' mean energy is 38 meV, and so the Huang–Rhys factor is 14. That makes the band 0.34 eV wide at half its height in the cold, and 0.43 eV at 300 K. The two states' parabolas cross 1.2 eV up, which is the classical barrier to capture without light. Any error in HSE06's gap passes into these energies. Stiff modes rule the phonons' mean energy, so the Huang–Rhys factor is a lower bound. This isn't the light of a transition within Cr's own d or f shells, which wasn't calculated. In our tests in GaN, this method's emission peaks were 0.15 to 0.9 eV too low.", "It didn't settle on every site, so a lower one may have been missed. Where Cr has a partly filled d or f shell, its levels are less sure, since r²SCAN misplaces such a shell.", "With the Fermi level at the valence-band top, the formation energy is 0.76 eV at a charge of +4 and 11.73 eV at −2. By these runs those charges are never stable, and in a larger cell the defect may not keep them.", "With the Fermi level less than 0.64 eV above the valence-band top its energy is below zero, so it would form until it had pushed the Fermi level back.", "Only the nearest neighbours are listed, so longer bonds may be left out. HSE06 often makes so wide a gap too narrow, by a few tenths of an eV or, in the widest, by over 2 eV, so levels may lie further from one edge or both than is given, and one just inside the true gap may be missed. The edges' error also passes into the formation energies of charged states, and of those with a shallow or localised carrier.", "The remaining notes are on the crystal's structure and ground state.", "Another structure of this formula, one from Alexandria in space group P3m1, lies 6 meV per atom below the crystal."]}, "run_times": {"this_property": ["Our DFT code, r²SCAN single point (10 atoms, 49 k-points): 7 s on 4 vCPUs (AMD EPYC).", "Our DFT code, HSE06 single point (10 atoms, 25 k-points): 17 s on 16 vCPUs (AMD EPYC).", "Our DFT code, r²SCAN single point with band energies (10 atoms, 81 k-points, bands at 4 k-points): 8 s on 4 vCPUs (AMD EPYC).", "Our DFT code, r²SCAN DFPT Γ-point phonons, permittivity and Born charges with their ground state (10 atoms, 49 k-points, further k-points of its own for the field's response): 24 s on 16 vCPUs (AMD EPYC).", "pydefect, finite-size charge corrections, 42 runs: 2 to 4 s each on 4 vCPUs, summing to 1.7 min.", "Its runs, timed or not, include those on the perfect crystal, and any on an element, but not those behind its hull of competing phases."]}}